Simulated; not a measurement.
{"formula": "Y2ScInS6", "space_group": "R3", "property": "band gap", "method": {"name": "HSE06, without phonons or spin–orbit coupling, but for the values that name the coupling", "program": "dft", "known_error": "In our tests on 150 semiconductors to which it gave 1 to 4 eV, HSE06 missed the measured gap by 0.3 eV on average, and was up to about 1 eV too narrow in ionic ones."}, "notes": ["Coordinates of k are in the reciprocal axes of the conventional cell."], "values": {"band_gap_eV": 2.64, "gap_type": "indirect", "valence_top_at": "Γ", "conduction_bottom_at": "zone-boundary point k = (0, 0.5, 1)", "least_direct_gap_eV": 2.93, "least_direct_gap_at": "zone-boundary point k = (0, 0.5, 1)", "band_gap_with_spin_orbit_eV": 2.62}, "structure": {"cell": {"a": 6.731, "c": 17.961}, "sites": [["Y", "3a", 0, 0, 0], ["Y", "3a", 0, 0, 0.4954], ["Sc", "3a", 0, 0, 0.6978], ["In", "3a", 0, 0, 0.2024], ["S", "9b", 0.0415, 0.348, 0.7683], ["S", "9b", 0.0427, 0.684, 0.2684]], "relaxed_in": "r²SCAN", "starting_structure": "a calculated one from the Alexandria database"}, "ground_state": {"method": "r²SCAN", "program": "dft", "energy_above_hull_meV_per_atom": 52, "band_gap_eV": 2.06, "magnetic_order": "none"}, "notes_on_the_results": {"notes": ["The gap with spin–orbit coupling is HSE06's, less the 0.02 eV that the coupling takes from the gap in r²SCAN on this structure."]}, "run_times": {"this_property": ["HSE06 single point with band energies (10 atoms, 50 k-points, bands at 3 k-points): 30 s on 16 vCPUs (AMD EPYC).", "r²SCAN+SOC single point with band energies (10 atoms, 50 k-points, with a search for the band edges over many further k-points): 24 s on 16 vCPUs (AMD EPYC).", "Together these used 14 vCPU-minutes.", "Of these, the runs added for a study of the band edges with spin–orbit coupling (methods run: r²SCAN+SOC) used 6.4 vCPU-minutes.", "A calculation may also rest on runs that weren't added for it."]}}